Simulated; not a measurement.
{"formula": "VSe2", "space_group": "P-3m1", "property": "magnetocrystalline anisotropy and orbital moments", "method": {"name": "r²SCAN with spin–orbit coupling, in the projected form, by second variation, summed by tetrahedra", "program": "dft", "known_error": "On 20 ferromagnetic metals in our tests, given their measured structures and orders, it had the measured easy direction for 16 and the anisotropy constant within a factor of two for 10, but another order can reverse its sign. r²SCAN has no unique form for spins that can tilt. On 60 random magnets with small cells, in the DFT code but with smearing, older PAW data and coarser k-meshes, the spin–orbit part in its multicollinear form, which we trust less, differed from the projected form's by a median of 21%, and had the other sign for 6. In the projected form, second variation came within 10% of self-consistent runs for 56 of the 58 of those that had both."}, "notes": ["The anisotropy is for 0 K, and includes the dipolar energy. We haven't tested the orbital moments against measurements.", "The remaining notes are on the crystal's structure and ground state.", "Without a U, r²SCAN+rVV10 can turn an insulating sulfide or selenide with moments into a metal, as r²SCAN did GaV₄S₈ in our tests, though most such metals had no gap in HSE06 either.", "r²SCAN+rVV10 can give a metal moments that are too large, or that the real one lacks, and can choose the wrong order."], "caution": "The crystal's structure or ground state is in some doubt; see the notes after the results.", "values": {"anisotropy_constant_MJ_per_m3": -0.88, "anisotropy_energy_meV_per_magnetic_atom": -0.34, "easy_plane_at_right_angles_to": "c", "direction_is_clear_of_the_k_point_error": true, "field_that_turns_it_out_of_the_plane_T": 11, "spin_magnetisation_T": 0.2, "orbital_moments_μB": {"spins along c": {"V": -0.029, "Se": 0.004}, "spins along a": {"V": -0.02, "Se": 0.01}}}, "structure": {"cell": {"a": 3.407, "c": 6.127}, "sites": [["V", "1a", 0, 0, 0], ["Se", "2d", "1/3", "2/3", 0.2498]], "relaxed_in": "r²SCAN+rVV10", "starting_structure": "a calculated one from the Materials Project"}, "ground_state": {"method": "r²SCAN+rVV10", "program": "dft", "energy_above_hull_meV_per_atom": 11, "magnetic_order": "ferromagnetic", "kind_of_order_is_decided_in_this_method": false}, "notes_on_the_results": {"notes": ["Spin–orbit coupling is added to the collinear state by second variation. In r²SCAN the spin moments within atomic spheres are V 1.24, Se −0.13 μB.", "The spins lie in the plane at right angles to c. Along c they cost 0.340 meV per magnetic atom more, so K = −0.88 MJ/m³, to within about 0.08 from the k-points and how they are summed.", "In meV per magnetic atom, the energy along a less that along c is made of −0.305 from spin–orbit coupling in second variation with smearing, −0.023 from removing the smearing and −0.012 from the dipolar fields between the atoms (without a sample's shape). Half the change in each element's spin–orbit energy is V +0.032, Se −0.338. That splits what two elements cause together equally between them, and would add up to the first part if second order were exact.", "Orbital moments are means over a site's atoms, projected on orthogonalised (Löwdin) atomic orbitals, in second variation, and positive where parallel to the atom's spin.", "As a magnet it has no easy axis, and so no magnetic hardness.", "The dipolar part is summed over the spin density of the run without spin–orbit coupling. It leaves out each atom's field on itself, taking an atom to be all the points that lie nearest to it.", "In its projected form, r²SCAN sees the spin density only along the direction that is being tested, so a tilt of the spins away from that direction has no exchange field.", "By the DFT code's own check, the state without spin–orbit coupling may be unstable. No lower one was sought, and it could have another anisotropy.", "The finest k-mesh has 19,602 points. The directions' energies are summed on it by tetrahedra, which have no smearing but converge more slowly with the k-mesh. The density, the spin and orbital moments and the elements' shares have a Gaussian smearing of 0.1 eV. The PAW data and the cutoff, of 495 eV, are the defaults of the DFT code.", "The remaining notes are on the crystal's structure and ground state.", "Another structure of this formula, one built by analogy with a form of TaSe₂, in space group R3m, lies 5 meV per atom below the crystal.", "The magnetic order is undecided, since the lowest states are too close to rank with confidence."]}, "run_times": {"this_property": ["r²SCAN single point (3 atoms, 726 k-points, spin-polarised): 28 s on 4 vCPUs (Intel Xeon).", "NumPy and SciPy, dipolar sum over the spin density: 3 s on 4 vCPUs (Intel Xeon).", "r²SCAN single point with force-theorem magnetic anisotropy, continued from the converged state, 2 runs (3 atoms, 726 k-points, spin-polarised): 4.0 min (5,808-point k-mesh for the non-self-consistent bands) and 6.0 min (19,602-point k-mesh for the non-self-consistent bands) on 4 vCPUs (Intel Xeon).", "Together these used 42 vCPU-minutes."]}}